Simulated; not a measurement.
{"step": "RuH(PF3)* → RuH* + PF3*", "face": "CsCl-type RuSi(110)", "about": "Part of a network of reactions for the thermal atomic layer deposition of RuSi on itself. The slab was cut from the crystal at rev-vdW-DF2's lattice (a = 2.931 Å), and is 6.3 Å thick, with its lowest 50% of atoms held and Ru and Si outermost. In rev-vdW-DF2 it had the lowest surface energy of 8 endings of 5 low-index faces that aren't polar, each in its smallest cell, at chemical potentials midway between those of the film's equilibria with its two neighbouring solids. In rev-vdW-DF2's tests of this slab with Cl, CO and an adatom, a finer k-mesh than the energies' moved an energy of adsorption by up to 0.03 eV (1.5%), a wider cell (where the site was the same) by 0.02 eV (1.1%), and more held layers by 0.04 eV (2.2%), where the percentages are of those energies' mean size. The film is taken to be this form of the crystal, though it may grow in another, or be amorphous.", "method": "Plane-wave PAW DFT in our DFT code. rev-vdW-DF2 made the structures and vibrations, from starts that learned potentials proposed, and r²SCAN+rVV10, optB88-vdW and RPBE are single points on those structures. optB88-vdW is close kin to rev-vdW-DF2, so their agreement shows little, and RPBE has no dispersion, so it binds large fragments too weakly. A star marks what is adsorbed. Each fragment is alone in its cell on a clean face, where a film that grows is crowded and rough. Energies are electronic, with no zero-point energy unless they say so. The slab is Ru32Si32, with its lowest 32 atoms held, in a cell of 0.97 nm² by 22.5 Å, with a dipole correction. Its k-mesh is 2×2 shifted for structures and 3×3 for energies, which are extrapolated from a Gaussian smearing of 0.2 eV. Each energy had a search for lower electronic states. rev-vdW-DF2's also tested for a magnet, and the other methods have spin only where it found one. Wavenumbers are with the slab held still, so by the reduced mass the stretch of a bond to one of its atoms is too low, by up to about half where that atom is much the lighter. Reactants and products are each at their lowest found, and apart, from runs that aren't among those timed here. Atoms count as bonded within 1.22 times the sum of their covalent radii plus 0.1 Å, and hollows of different stacking aren't told apart.", "search": "The learned potential PET-MAD began 18 scans and 40 guesses with the bonds half made, and refined the lowest, which it also tried at 24 other places. Another learned potential climbed from 32 copies of the lowest tops. DFT tried 3 of the lowest paths, and a lower one may exist. Moves between sites and conformers are taken to be faster than the step. One calculator jumped between all these structures, which is the likely cause of any warning on its trajectory's energy.", "known_errors": ["Against 15 barriers of small molecules on Ru, Rh, Ir and NiAl, derived from measurements (three are those of functionals that match molecular beams, one of them RPBE), the mean absolute error was 0.41 eV (46% of the mean size) in rev-vdW-DF2, 0.50 (55%) in r²SCAN+rVV10, 0.35 (39%) in optB88-vdW and 0.16 (18%) in RPBE. On average rev-vdW-DF2 put the 7 from the gas 0.56 eV (77%) too low, the 5 splittings on the surface 0.29 eV (31%) too low and the 3 recombinations 0.28 eV (22%) too high. In rev-vdW-DF2, 29 differences between them of over 0.2 eV (0.87 on average) were 58% off, and 86% had the right sign. So rev-vdW-DF2 missed our pass mark (0.2 eV and 25%, with differences under 50% off and 85% right in sign). RPBE met it. Trends between faces are barely tested. No measured case had a halogen, a precursor or a large ligand, or was on Mo or a silicide.", "In all 26 whole reactions that were checked against tabulated enthalpies (of metal halides, carbonyls and RuO₄), all four methods put the way from the gaseous precursor to the film too far uphill, by a mean 1.6 to 1.9 eV a molecule (47% to 57% of the mean size). Their spread doesn't show this error, and how it's shared among the steps is unknown.", "A random 162 steps were searched again on PET-MAD alone, about three times as hard and from another seed. In rev-vdW-DF2 its top was over 0.1 eV lower (about 14% of a typical barrier) in 24, and that much higher in 11. Only 10 of the lower ones were converged saddles that lead to the products, and those were at most 0.5 eV lower.", "As a test of the program alone, VASP made r²SCAN+rVV10 single points on the same structures for 1099 steps of smaller fragments without spin. Its barriers differed from our DFT code's by a mean 0.004 eV (0.6% of their mean size), and by at most 0.03."], "outcome": "The top is a saddle that was converged on DFT's forces, with a negative curvature along its mode. DFT relaxations from its two sides gave the structures before and after it. Those could stop at 0.05 eV/Å, so either may be a shelf and no true minimum.", "top_above_the_reactants_eV": {"rev-vdW-DF2": 1.08, "r²SCAN+rVV10": 1.2, "optB88-vdW": 1.08, "RPBE": 1.19, "range": "0.12 eV, 11% of their mean size (0.12 eV without RPBE)"}, "reaction_energy_eV": {"rev-vdW-DF2": 0.36, "r²SCAN+rVV10": 0.4, "optB88-vdW": 0.38, "RPBE": 0.42, "range": "0.06 eV, 15% of their mean size (0.04 eV without RPBE)", "signs": "agree"}, "rates": {"about": "By transition-state theory, at kT/h over the highest in free energy of the top and the two sides, with no tunnelling, diffusion or count of equivalent paths. Where two fragments meet, a constant is per site, and is to be multiplied by both coverages. The adsorbate's atoms vibrate harmonically on a rigid slab, with imaginary modes and those under 50 cm⁻¹ raised to that, which understates the entropy of what is loosely bound.", "°C": [200, 300, 400], "forward": {"rev-vdW-DF2_zero_point_change_to_the_top_eV": -0.02, "rev-vdW-DF2_prefactor_over_the_top_at_300_°C_per_s": "1.9e+12", "log10_rate_constant_per_s": {"rev-vdW-DF2": [0.9, 2.9, 4.3], "r²SCAN+rVV10": [-0.3, 1.9, 3.5], "optB88-vdW": [1.0, 3.0, 4.4], "RPBE": [-0.2, 2.0, 3.6], "range": [1.3, 1.1, 0.9], "range_without_RPBE": [1.3, 1.1, 0.9]}}, "backward": {"rev-vdW-DF2_zero_point_change_to_the_top_eV": -0.01, "rev-vdW-DF2_prefactor_over_the_top_at_300_°C_per_s": "1.4e+12", "log10_rate_constant_per_s": {"rev-vdW-DF2": [4.6, 5.9, 6.8], "r²SCAN+rVV10": [3.8, 5.2, 6.3], "optB88-vdW": [4.8, 6.1, 7.0], "RPBE": [4.1, 5.5, 6.5], "range": [1.0, 0.9, 0.7], "range_without_RPBE": [1.0, 0.9, 0.7]}}}, "in_rev-vdW-DF2": {"apart": {"RuH(PF3)*": "Ru to 2 Ru and 2 Si; H to 1 Ru", "RuH*": "Ru to 2 Ru and 2 Si; H to 1 Ru", "PF3*": "P to 1 Ru"}, "along_the_path": {"before": {"eV_against_the_top_on_the_structures_mesh": -0.74, "parting_Ru1–P3_Å": 2.2, "bonded": "Ru to 2 Ru and 2 Si; H to 1 Ru"}, "top": {"eV_against_the_top_on_the_structures_mesh": 0.0, "parting_Ru1–P3_Å": 2.37, "bonded": "Ru to 2 Ru and 2 Si; P to 1 Ru; H to 1 Ru"}, "after": {"eV_against_the_top_on_the_structures_mesh": -0.65, "parting_Ru1–P3_Å": 3.92, "bonded": "Ru to 2 Ru and 2 Si; P to 1 Ru; H to 1 Ru"}}, "at_the_top": {"bonds_to_the_slab_Å": {"Ru1–Si(s)": [2.19, 2.61], "Ru1–Ru(s)": [2.7, 3.0], "P3–Ru(s)": [2.4], "H6–Ru(s)": [1.85]}, "own_bonds_Å": {"Ru1–P3": 2.37, "F2–P3": 1.66, "P3–F4": 1.61, "P3–F5": 1.59, "Ru1–H6": 1.68}, "bader_charge_e": -0.71, "bader_charges_e": {"Ru1": -0.36, "F2": -0.77, "P3": 2.16, "F4": -0.8, "F5": -0.8, "H6": -0.15}, "work_function_eV": {"clean": 5.14, "with_it": 5.39}, "d_band_centre_of_the_bonded_atoms_when_clean_eV": -1.33, "largest_move_of_a_slab_atom_Å": 0.41, "wavenumbers_cm-1": "38i 40 60 101 121 142 192 195 223 306 365 476 560 630 730 803 1022 1484", "structure_Å": "Ru1 0.00 0.00 1.73; F2 1.25 1.07 3.72; P3 2.18 0.60 2.43; F4 3.25 1.73 2.84; F5 2.91 -0.62 3.14; H6 0.79 -1.49 1.68; Si(s) -0.26 0.94 -0.23; Si(s) -1.65 -1.44 0.32; Ru(s) 0.79 -1.76 -0.15; Ru(s) 2.38 0.69 0.04"}}, "run_times": ["a search for a fragment's poses with the learned potential PET-MAD (70 atoms): 600 s on 16 vCPUs (AMD EPYC).", "a search for a step's saddles with the learned potential PET-MAD (70 atoms): 1,416 s on 16 vCPUs (AMD EPYC).", "rev-vdW-DF2 search for a saddle and its ends in our DFT code, with the learned potential PET-MAD choosing the steps, 2 runs (70 atoms): 913 to 4,019 s each on 16 vCPUs (Intel Xeon).", "rev-vdW-DF2 relaxation of a slab in our DFT code (64 atoms): 22 s on 16 vCPUs (AMD EPYC).", "rev-vdW-DF2 single point on a slab in our DFT code, with a search for lower electronic states, 3 runs (64 to 70 atoms): 13 to 574 s each on 16 vCPUs (AMD EPYC, Intel Xeon).", "r²SCAN+rVV10 single point on a slab in our DFT code, with a search for lower electronic states, 2 runs (64 to 70 atoms): 57 to 182 s each on 16 vCPUs (AMD EPYC, Intel Xeon).", "optB88-vdW single point on a slab in our DFT code, with a search for lower electronic states, 2 runs (64 to 70 atoms): 25 to 76 s each on 16 vCPUs (AMD EPYC, Intel Xeon).", "RPBE single point on a slab in our DFT code, with a search for lower electronic states, 2 runs (64 to 70 atoms): 15 to 36 s each on 16 vCPUs (AMD EPYC, Intel Xeon).", "searches for saddles and their ends with a learned potential, and not DFT (70 atoms): 26 s on one shared H100.", "rev-vdW-DF2 force constants of an adsorbate by finite differences in our DFT code (70 atoms): 267 s on 16 vCPUs (AMD EPYC)."]}